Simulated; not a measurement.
{"formula": "Sc6OsO12", "space_group": "R-3", "property": "orbital make-up of the electronic states", "method": {"name": "r²SCAN, with Löwdin's projections of the states", "program": "our DFT code", "known_error": "In our tests on 61 crystals, our DFT code and VASP agreed within 0.05 eV on a centre and 1 point on a share nine times in ten, but another choice of orbitals often changes a share by 10 to 60% of itself, and typically moves a centre by 0.1 eV, or by 0.3 for an early metal's d and 0.7 for a metal's p."}, "notes": ["Our DFT code projects the states on free atoms' orbitals, made orthogonal by Löwdin's method, and our own script averages over energy, so counts and shares are approximate.", "A shell's centre is the mean energy of the middle 80% of its filled states, over all its element's atoms, and its marks are the means around their 10% and 90% points. Its count includes its share of the bonds, so a formally empty shell has one too.", "What a shell has below the lowest energy that is counted, as in the 2s bands of N, O and F, is left out, so its count can be short.", "Energies are from the valence-band top, and states are counted down to −12 eV. A shell may have gaps between its marks, so its centre is a mean and needn't be a level. Weight in a distant band can pull a mark far out, and the centre too.", "The shares of the highest filled and the lowest empty state are means over any states that are degenerate with them. Those within 0.3 eV can differ, since a flatter band nearby can outweigh that state.", "The rest of the states lies in shells that aren't named, such as most elements' outer s, or in no orbital, as between the atoms. Most metals' empty p shells aren't projected on, so their neighbours' counts and shares take in part of that weight.", "The d shell of Sc is wide enough to take in part of the neighbours' states, so its weight in the filled states can be too high.", "These states are calculated without spin–orbit coupling, which would split Os 5d.", "The remaining notes are on the crystal's structure and ground state.", "The magnetic orders were compared without spin–orbit coupling, which is strong on Os, and can change which is lowest.", "r²SCAN can choose the wrong magnetic order, or give one to a crystal that really has none."], "caution": "The crystal's structure or ground state is in some doubt; see the notes after the results.", "structure": {"cell": {"a": 9.242, "c": 8.714}, "sites": [["Sc", "18f", 0.0337, 0.2494, 0.6401], ["Os", "3a", 0, 0, 0], ["O", "18f", 0.0255, 0.1864, 0.8814], ["O", "18f", 0.0247, 0.2174, 0.3948]], "relaxed_in": "r²SCAN", "starting_structure": "a calculated one from the Alexandria database"}, "values": {"filled_shells": {"Sc 3d": {"electrons_per_atom": 1.2, "centre_eV": -3.58, "lower_mark_eV": -5.3, "upper_mark_eV": -2.0}, "Os 5d": {"electrons_per_atom": 5.0, "centre_eV": -5.2, "lower_mark_eV": -6.8, "upper_mark_eV": -0.1}, "O 2p": {"electrons_per_atom": 4.9, "centre_eV": -3.23, "lower_mark_eV": -5.6, "upper_mark_eV": -1.7}}, "shares_within_0.3_eV_of_the_valence_band_top_percent": {"O 2p": 48, "Os 5d": 44, "Sc 3d": 5, "the rest": 3}, "shares_within_0.3_eV_of_the_conduction_band_bottom_percent": {"Os 5d": 47, "O 2p": 45, "Sc 3d": 5, "the rest": 3}, "shares_of_the_highest_filled_state_percent": {"O 2p": 48, "Os 5d": 43, "Sc 3d": 5, "the rest": 3}, "shares_of_the_lowest_empty_state_percent": {"Os 5d": 50, "O 2p": 41, "Sc 3d": 6, "the rest": 3}}, "ground_state": {"method": "r²SCAN", "program": "our DFT code", "energy_above_hull_meV_per_atom": 0, "magnetic_order": "antiferromagnetic"}, "notes_on_the_results": {"notes": ["The remaining notes are on the crystal's structure and ground state.", "In its magnetic order, a distortion strains the crystal by up to 0.9% and shifts atoms by up to 0.05 Å, which is averaged out in the structure that is given.", "The ground state's band edges weren't searched for again with spin–orbit coupling, so its gap with that may be too wide.", "Without a U, the gap in r²SCAN of a compound with moments on an open d shell can be several times too narrow."]}, "run_times": {"this_property": ["Our DFT code, r²SCAN single point with density of states (38 atoms, 75 k-points, 500-point k-mesh for the density of states, spin-polarised): 5.2 min on 16 vCPUs (Intel Xeon)."]}}